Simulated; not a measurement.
{"fragment": "SiHOC(CF3)(CHC(CF3)(O))", "formula": "SiC5H2O2F6", "face": "Ir(100)", "about": "Part of a network of reactions for the thermal atomic layer deposition of Ir on itself. The slab was cut from the crystal at rev-vdW-DF2's lattice (a = 3.859 Å), and is 7.7 Å thick, with its lowest 60% of atoms held. In rev-vdW-DF2 its surface energy is 22% above that of the lowest face that was tried, (111). In rev-vdW-DF2's tests of this slab with Cl, CO and an adatom, a finer k-mesh than the energies' moved an energy of adsorption by up to 0.009 eV (0.5%), a wider cell (where the site was the same) by 0.02 eV (0.9%), and more held layers by 0.06 eV (3.3%), where the percentages are of those energies' mean size. This face is as it was cut. A real clean Ir(100) takes on a denser, nearly hexagonal top layer, which many adsorbates undo, and which wasn't calculated.", "method": "Plane-wave PAW DFT. rev-vdW-DF2 made the structures and vibrations, from starts that learned potentials proposed, and r²SCAN+rVV10, optB88-vdW and RPBE are single points on those structures. optB88-vdW is close kin to rev-vdW-DF2, so their agreement shows little, and RPBE has no dispersion, so it binds large fragments too weakly. A star marks what is adsorbed. Each fragment is alone in its cell on a clean face, where a film that grows is crowded and rough. Energies are electronic, with no zero-point energy unless they say so. The slab is Ir125, with its lowest 75 atoms held, in a cell of 1.86 nm² by 25 Å, with a dipole correction. Its k-mesh is 2×2 shifted for structures and 3×3 shifted for energies, which are extrapolated from a Gaussian smearing of 0.2 eV. Each energy had a search for lower electronic states. rev-vdW-DF2's also tested for a magnet, and the other methods have spin only where it found one. Free molecules and solids were relaxed in rev-vdW-DF2 too, in cells and meshes of their own, and each method has one cutoff for them and the slab. Atoms count as bonded within 1.22 times the sum of their covalent radii plus 0.1 Å, and hollows of different stacking aren't told apart. Wavenumbers are with the slab held still, so by the reduced mass the stretch of a bond to one of its atoms is too low, by up to about half where that atom is much the lighter.", "search": "The learned potential PET-MAD relaxed 112 starts, which were made by docking it at random sites. It then tried 96 changes to the lowest. Another learned potential relaxed 144 more starts. DFT relaxed 4 of the proposed structures.", "known_errors": ["Against 9 binding energies of H, O and small molecules on Ru, Rh and Ir, derived from measurements, the mean absolute error was 0.33 eV (29% of the mean size) in rev-vdW-DF2, 0.49 (43%) in r²SCAN+rVV10, 0.33 (29%) in optB88-vdW and 0.29 (25%) in RPBE. In rev-vdW-DF2, all of them were too strong. RPBE's error is mostly that of NH₃ and two alkanes, which it binds too weakly or not at all. In rev-vdW-DF2, 7 differences between them of over 0.2 eV (0.61 on average) were 25% off, and 100% had the right sign. So rev-vdW-DF2 missed our pass mark (0.2 eV and 25%, with differences under 50% off and 85% right in sign). Trends between faces are barely tested. No measured case had a halogen, a precursor or a large ligand, or was on Mo or a compound.", "A random 75 early fragments were searched again, about three times as hard and from another seed. In rev-vdW-DF2 that found a state over 0.1 eV lower (3% of a mean formation energy) in 6 of them, by at most 0.8 eV. The larger ones among them had had about 50 to 65 starts on PET-MAD, where later ones have 112."], "first_starts_that_became_something_else_on_PET-MAD": {"cyclo[C(CF3)(CHC(CF3)(O))OSi]* + H*": 25, "SiOC(CF3)(CHC(CF3)(O))* + H*": 21, "hfac* + SiH*": 10, "hfac* + H* + Si*": 3, "others": 16}, "formation_energy_eV": {"reaction": "2 H2O(g) + 5 CH4(g) + SiH4(g) + 6 HF(g) → SiHOC(CF3)(CHC(CF3)(O))* + 16 H2(g)", "rev-vdW-DF2": 5.53, "r²SCAN+rVV10": 5.58, "optB88-vdW": 5.33, "RPBE": 9.43, "range": "4.10 eV, 63% of their mean size (0.25 eV without RPBE)", "signs": "agree"}, "in_rev-vdW-DF2": {"bonded": "O to 1 Ir; C to 1 Ir (×2); C to 2 Ir; Si to 2 Ir", "bonds_to_the_slab_Å": {"O1–Ir(s)": [2.03], "C2–Ir(s)": [2.16], "C3–Ir(s)": [2.32, 2.47], "C5–Ir(s)": [2.13], "Si7–Ir(s)": [2.35, 2.4]}, "own_bonds_Å": {"O1–C2": 1.35, "C2–C3": 1.48, "C3–C5": 1.47, "C5–O6": 1.39, "O6–Si7": 1.68, "Si7–H8": 1.49, "C5–C9": 1.55, "C9–F10": 1.35, "C9–F11": 1.36, "C9–F12": 1.35, "C2–C13": 1.54, "C13–F14": 1.35, "C13–F15": 1.35, "C13–F16": 1.35}, "bader_charge_e": 0.06, "bader_charges_e": {"O1": -0.95, "C2": 0.55, "C3": -0.12, "C5": 0.5, "O6": -1.29, "Si7": 2.13, "C9": 1.76, "F10": -0.61, "F11": -0.64, "F12": -0.64, "C13": 1.76, "F14": -0.61, "F15": -0.64, "F16": -0.64}, "work_function_eV": {"clean": 5.81, "with_it": 5.91}, "d_band_centre_of_the_bonded_atoms_when_clean_eV": -2.03, "largest_move_of_a_slab_atom_Å": 0.17, "wavenumbers_cm-1": "42 55 60 61 69 80 108 138 181 191 218 226 242 292 301 320 349 381 393 418 469 496 514 522 538 552 605 641 684 691 733 775 794 839 921 962 1011 1071 1087 1094 1101 1155 1160 1187 1220 1366 2173 3060", "poses_and_their_eV_above_it_on_the_structures_mesh": [["O to 1 Ir; C to 1 Ir (×2); C to 2 Ir; Si to 2 Ir", 0.0], ["O to 2 Ir; C to 1 Ir (×3); Si to 2 Ir", 0.0], ["O to 1 Ir; C to 1 Ir (×3); Si to 2 Ir", 0.06], ["O to 2 Ir; C to 1 Ir (×3); Si to 2 Ir", 0.08]], "structure_Å": "O1 0.00 0.00 1.99; C2 -0.09 1.35 2.06; C3 1.12 2.21 2.05; H4 0.88 3.24 2.35; C5 2.54 1.90 2.27; O6 2.96 0.69 2.79; Si7 3.63 -0.60 1.94; H8 3.78 -1.59 3.04; C9 3.26 2.96 3.14; F10 2.94 2.77 4.43; F11 2.90 4.24 2.84; F12 4.60 2.87 3.03; C13 -1.11 1.76 3.14; F14 -0.65 1.38 4.36; F15 -1.31 3.10 3.18; F16 -2.31 1.16 2.96; Ir(s) -0.33 -0.58 0.08; Ir(s) -0.38 2.18 0.09; Ir(s) 2.46 2.19 0.16; Ir(s) 5.12 -0.55 0.06; Ir(s) 2.40 -0.60 -0.06"}, "run_times": ["a search for a fragment's poses with the learned potential PET-MAD (141 atoms): 1,483 s on 16 vCPUs (AMD EPYC).", "relaxations with a learned potential, and not DFT (141 atoms): 45 s on one shared H100.", "rev-vdW-DF2 relaxation of a slab, 5 runs (125 to 141 atoms): 186 to 759 s each on 16 vCPUs (Intel Xeon).", "a run of the DFT code that needed more memory, 3 runs (125 to 141 atoms): 324 to 1,011 s each on 16 vCPUs (AMD EPYC, Intel Xeon).", "rev-vdW-DF2 single point on a slab, with a search for lower electronic states, 3 runs (125 to 141 atoms): 506 to 863 s each on 32 vCPUs (AMD EPYC, Intel Xeon).", "r²SCAN+rVV10 single point on a slab, with a search for lower electronic states, 2 runs (125 to 141 atoms): 405 to 668 s each on 16 vCPUs (AMD EPYC).", "optB88-vdW single point on a slab, with a search for lower electronic states, 2 runs (125 to 141 atoms): 155 to 269 s each on 16 vCPUs (AMD EPYC).", "RPBE single point on a slab, with a search for lower electronic states, 2 runs (125 to 141 atoms): 231 to 358 s each on 16 vCPUs (Intel Xeon).", "rev-vdW-DF2 single point on a slab, with a search for lower electronic states (125 atoms): 291 s on 16 vCPUs (Intel Xeon).", "rev-vdW-DF2 force constants of an adsorbate by finite differences in the DFT code, 3 runs (141 atoms): 1,433 to 5,875 s each on 16 vCPUs (AMD EPYC, Intel Xeon)."]}